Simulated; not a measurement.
{"formula": "RbMgVBr6", "space_group": "C2", "property": "effective masses", "method": {"name": "r²SCAN+U+rVV10 without spin–orbit coupling or phonons, as the bare bands' conductivity masses, averaged over each edge's carriers at 300 K", "program": "The DFT code and BoltzTraP2 26.3.1"}, "notes": ["A carrier's mass is the harmonic mean over directions.", "The distance to the next band is the least at one k-point, among the states within 0.1 eV of the edge.", "A density-of-states mass is that of one band with both spins which would hold as many carriers.", "The moments are held in their order, which a real crystal may have lost at 300 K. Another order, even of nearly the same energy, can halve or double a heavy mass.", "Values are capped at 50 mₑ. A heavier mass is only rough, and the interpolation's noise can make it far too light.", "These masses can depend strongly on the U, and with the same U two codes differed by a quarter in one of our tests. Real carriers in such a crystal may hop as small polarons, which are left out.", "Coordinates of k are in the reciprocal axes of the conventional cell.", "The remaining notes are on the crystal's structure and ground state.", "The crystal's structure is within 0.1 Å of space group P312.", "In our tests on five chlorides and bromides, the gap in r²SCAN with a U was up to 1.5 eV too narrow.", "r²SCAN+U+rVV10 can choose the wrong magnetic order, or give one to a crystal that really has none.", "With a U, an order of the d orbitals can distort a crystal far more than it really does."], "caution": "Some of these results are doubtful; see the notes after them.", "structure": {"cell": {"a": 6.728, "b": 11.664, "c": 7.542, "beta": 90.34}, "sites": [["Rb", "2a", 0, 0, 0], ["Mg", "2b", 0, 0.3332, 0.5], ["V", "2b", 0, 0.6676, 0.5], ["Br", "4c", 0.127, 0.5053, 0.7], ["Br", "4c", 0.1752, 0.8125, 0.6977], ["Br", "4c", 0.1909, 0.1801, 0.6967]], "relaxed_in": "r²SCAN+U+rVV10 (U = 1 eV on V)", "starting_structure": "a calculated one from the Alexandria database"}, "values": {"electron_mass_mₑ": 8.0, "electron_masses_by_direction_mₑ": {"normal to the bc plane": 4.3, "along b": 7.4, "along c": "over 50"}, "electron_density_of_states_mass_mₑ": 4.7, "effective_density_of_conduction_states_at_300_K_per_cm3": 2.5e+20, "conduction_bottom_at": "zone-boundary point k = (0, 1, 0)", "distance_to_the_next_conduction_band_of_its_spin_eV": 1.26, "distance_to_the_conduction_bottom_of_the_other_spin_eV": 1.25, "hole_mass_mₑ": 13, "hole_masses_by_direction_mₑ": {"at 4° from the normal to the bc plane": 10, "along b": 12, "at 4° from c": 20}, "hole_density_of_states_mass_mₑ": 9.4, "effective_density_of_valence_states_at_300_K_per_cm3": 7.3e+20, "valence_top_at": "Γ", "distance_to_the_next_valence_band_of_its_spin_eV": 0.01, "distance_to_the_valence_top_of_the_other_spin_eV": 0.46}, "ground_state": {"method": "r²SCAN+U+rVV10", "program": "dft", "energy_above_hull_meV_per_atom": 39, "magnetic_order": "ferromagnetic", "kind_of_order_is_decided_in_this_method": false}, "notes_on_the_results": {"notes": ["Electrons, whose edge lies at the zone-boundary point k = (0, 1, 0): 4.33 mₑ normal to the bc plane, 7.39 along b and 130 along c, with a harmonic mean of 8.02. Their density-of-states mass, that of one band with both spins which would hold as many carriers as all their valleys do, is 4.66 mₑ. At the edge's own wavevector, the next band of its spin lies 1.45 eV higher. Among the states within 0.1 eV of the edge, that vertical distance falls to about 1.26 eV. The other spin's edge lies about 1.25 eV higher.", "The valence band comes within 0.02 eV of its top at the zone-boundary point k = (0, 1, 0) too.", "The gap of these bands, 1.42 eV, is well under HSE06's, 2.65, but HSE06 can overstate the gaps of such compounds, so either may be the nearer.", "The remaining notes are on the crystal's structure and ground state.", "The crystal's relaxation began in space group P312 with 9 atoms in the primitive cell, and didn't keep that symmetry.", "The magnetic order is undecided, since the lowest states are too close to rank with confidence.", "The gap depends on the order: in r²SCAN+U+rVV10 and on the same k-points, another state, with opposed spins and no net moment, has a gap that is 0.11 eV wider."], "on_the_method": {"known_error": "We have no test on magnets or on bands as narrow as its electrons' and holes', whose masses depend strongly on the functional and the U, and whose real carriers often hop as small polarons."}}, "run_times": {"this_property": ["r²SCAN+U+rVV10 single point with band energies, 6 runs (9 atoms, 144 k-points, spin-polarised): from 15 s (bands at 55 k-points) to 54 s (bands at 320 k-points) on 16 vCPUs, summing to 2.7 min.", "BoltzTraP2, band interpolation and Boltzmann transport (9 atoms, 5 bands, 317 irreducible k-points): 5 s on 4 vCPUs (Intel Xeon).", "Together these used 44 vCPU-minutes."]}}